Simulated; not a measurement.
{"material": "amorphous Ta₉₁Ti₉ oxide", "family": "optical oxide films and glasses", "design": {"base": "Ta", "second": "Ti", "second_percent": 9, "third": null, "third_percent": 0, "fourth": null, "fourth_percent": 0}, "nominal_atomic_percent": {"O": 71.06, "Ta": 26.34, "Ti": 2.6}, "method": "One cell of this glass, which learned potentials quenched from the melt and DFT then relaxed. One cell's values scatter about the glass's. Springs kept the hot anions from pairing. So fast a quench leaves more disorder than a real glass has, and the composition may really crystallise or unmix. VASP then calculated the cells in r²SCAN+rVV10 at one k-point, without spin. A cell counts as relaxed if no force is over 0.15 eV/Å. A learned potential proposes how the ions follow a strain or a field, and directions in which it slides are pinned. That can leave one cell's modulus a fifth too high. The moduli are Voigt's averages, an upper bound. Neighbours are counted within 1.32 times the cation's usual distance to its three nearest anions, and their means are over the cations. The mean bond length averages each kind of bond's median. The formation energy is from the elements' crystals and molecules, whose runs had their own cutoff and k-meshes, with no correction. The electrons' responses are plain r²SCAN's. The spectrum is of independent electrons on a finer mesh, with the empty bands raised by HSE06's shift. Tauc's line is fitted where α is 30,000 to 200,000 per cm, and no gap is given where it ends well below the cells' lowest transitions. The index is at 633 nm, from ε∞ in a finite field, with that spectrum's dispersion.", "check_against_measurements": {"summary": "Against measurements on dense films and bulk glasses of oxides and oxynitrides, this method's mean error, and its root-mean-square error in a change, were: density 1% low and 5% (45 cases); Young's modulus 18% low and 21% (29 cases); index 1% high and 3% (34 cases); dielectric constant κ 3% low and 37% (76 cases); Tauc gap 13% low and 23% (31 cases, and 1 with no value). Over amorphous materials of all sorts, they were 1% high and 2% for 50 bond lengths, and 1% high and 13% for 53 coordination numbers. No formation energy or thermal conductivity was compared.", "properties": {"density": {"bar": "met", "least_change_taken_as_resolved": "12%"}, "Young's modulus": {"bar": "missed, with an error in a change of 21% (23% among films), against a bar of 11% and 64% for predicting no change", "least_change_taken_as_resolved": "26%"}, "refractive index": {"bar": "missed, with an error in a change of 4.1% among films, against a bar of 3.5% and 19% for predicting no change", "least_change_taken_as_resolved": "7%"}, "dielectric constant κ": {"bar": "missed, with an error in a change of 37% (45% among films), against a bar of 15% and 90% for predicting no change", "least_change_taken_as_resolved": "57%"}, "Tauc gap": {"bar": "missed, with an error in a change of 23%, against a bar of 9% and 39% for predicting no change", "least_change_taken_as_resolved": "26%"}, "mean bond length": {"bar": "missed, with an error in a change of 2.7% among films, against a bar of 2% and 22% for predicting no change", "least_change_taken_as_resolved": "4%"}, "mean coordination number": {"bar": "missed, with an error in a change of 13% (15% among films), against a bar of 10% and 69% for predicting no change", "least_change_taken_as_resolved": "17%"}}}, "atoms_in_the_cell": {"O": 71, "Ta": 26, "Ti": 3}, "density_g_per_cm3": 7.187, "youngs_modulus_gpa": 99.437, "mean_coordination": 5.483, "mean_bond_length_angstrom": 1.947, "formation_energy_ev_per_atom": -3.05, "static_dielectric_constant": 20.041, "refractive_index": 2.121, "tauc_gap_ev": 4.717, "bulk_modulus_gpa": 73.718, "shear_modulus_gpa": 38.989, "electronic_dielectric_constant": 4.311, "hse06_gap_between_levels_at_gamma_ev": 4.781, "failures": [], "structure_from_the_learned_potential": {"cubic_cell_side_angstrom": 11.208, "positions_angstrom": {"O": [[11.17, 1.515, 2.607], [10.763, 7.175, 3.61], [9.232, 6.581, 8.88], [10.982, 8.006, 1.288], [9.004, 9.104, 4.505], [9.519, 4.092, 10.197], [6.689, 10.423, 5.19], [2.126, 6.495, 2.295], [7.758, 2.796, 1.548], [5.563, 2.441, 11.198], [5.124, 7.597, 1.557], [4.972, 0.528, 9.408], [11.065, 9.847, 8.915], [0.067, 8.295, 6.532], [8.368, 8.981, 7.146], [7.111, 9.932, 9.796], [9.1, 0.783, 10.692], [3.899, 4.445, 1.127], [11.154, 10.191, 3.463], [7.427, 5.564, 3.825], [1.84, 1.366, 4.299], [4.444, 1.705, 2.046], [5.21, 9.757, 7.183], [0.624, 7.338, 9.763], [4.059, 9.409, 4.197], [2.255, 8.703, 7.967], [4.296, 4.796, 6.306], [6.818, 3.121, 5.466], [2.026, 2.615, 1.807], [11.166, 2.505, 5.186], [0.242, 2.072, 10.111], [3.634, 6.466, 8.527], [6.683, 11.121, 1.005], [1.983, 6.836, 5.126], [9.583, 5.486, 1.594], [5.579, 4.356, 8.725], [0.368, 4.549, 2.974], [2.458, 1.099, 11.161], [0.365, 5.026, 5.865], [3.137, 6.618, 11.079], [7.006, 5.708, 6.598], [6.521, 7.938, 4.369], [0.509, 5.368, 0.135], [6.416, 7.325, 8.269], [4.444, 0.746, 5.158], [4.606, 7.246, 6.063], [9.029, 10.302, 1.825], [9.252, 4.015, 6.757], [4.639, 6.048, 3.45], [10.574, 10.885, 6.192], [7.501, 2.328, 9.226], [2.467, 10.853, 2.456], [3.491, 2.815, 9.747], [9.047, 0.6, 4.383], [1.96, 10.348, 5.697], [1.557, 2.765, 7.648], [2.68, 4.115, 4.228], [1.887, 0.175, 8.32], [10.131, 2.082, 7.93], [1.977, 9.197, 10.79], [6.53, 1.368, 3.634], [9.307, 6.495, 5.955], [9.321, 8.986, 10.739], [8.144, 7.884, 2.214], [0.186, 4.774, 8.431], [5.442, 1.914, 7.305], [6.781, 5.455, 1.514], [9.039, 3.783, 3.919], [7.775, 0.721, 6.733], [0.165, 10.729, 0.487], [4.33, 8.83, 9.875]], "Ta": [[1.853, 1.774, 9.225], [8.621, 10.416, 5.883], [3.483, 5.709, 4.876], [6.527, 7.009, 2.661], [5.334, 8.908, 5.405], [11.13, 3.456, 6.843], [2.687, 7.78, 9.688], [0.074, 9.027, 10.634], [9.448, 2.35, 9.608], [8.189, 7.108, 7.479], [5.638, 2.476, 9.098], [3.682, 2.706, 0.583], [8.292, 10.45, 0.056], [9.758, 8.869, 2.796], [8.063, 4.493, 5.423], [5.429, 10.008, 9.019], [0.969, 9.858, 7.347], [1.282, 0.637, 1.444], [10.852, 0.643, 4.375], [6.333, 1.541, 1.811], [0.296, 6.089, 1.811], [5.153, 5.902, 7.66], [8.24, 4.487, 2.304], [6.269, 1.275, 5.647], [0.029, 6.824, 5.409], [2.998, 11.102, 4.365]], "Ti": [[3.756, 6.281, 1.52], [10.674, 5.579, 9.738], [1.33, 3.14, 3.488]]}}, "structure_relaxed_by_dft": {"cubic_cell_side_angstrom": 11.14, "positions_angstrom": {"O": [[10.881, 1.619, 2.522], [10.704, 7.161, 3.575], [9.161, 6.528, 8.861], [10.966, 8.006, 1.284], [9.022, 9.085, 4.486], [9.446, 4.06, 10.164], [6.656, 10.372, 5.104], [2.143, 6.51, 2.339], [7.743, 2.735, 1.509], [5.514, 2.413, 0.022], [5.138, 7.58, 1.537], [4.855, 0.521, 9.37], [10.947, 9.836, 8.845], [0.022, 8.245, 6.5], [8.286, 8.906, 7.09], [7.048, 9.868, 9.729], [9.028, 0.751, 10.608], [3.888, 4.462, 1.172], [0.004, 10.238, 3.355], [7.398, 5.472, 3.789], [1.76, 1.199, 3.803], [4.377, 1.71, 2.09], [5.192, 9.719, 7.118], [0.576, 7.319, 9.705], [4.065, 9.261, 4.135], [2.22, 8.639, 7.848], [4.283, 4.727, 6.262], [6.818, 3.08, 5.477], [1.931, 2.669, 1.77], [0.168, 2.461, 5.16], [0.229, 2.072, 10.069], [3.533, 6.356, 8.452], [6.574, 11.004, 1.03], [1.97, 6.81, 5.101], [9.559, 5.481, 1.573], [5.53, 4.328, 8.734], [0.381, 4.602, 3.006], [2.426, 1.084, 0.041], [0.388, 4.978, 5.834], [3.081, 6.591, 11.008], [6.964, 5.62, 6.601], [6.567, 7.839, 4.385], [0.554, 5.333, 0.141], [6.343, 7.279, 8.231], [4.363, 0.73, 5.056], [4.587, 7.181, 6.021], [8.945, 10.32, 1.858], [9.253, 3.936, 6.727], [4.664, 6.026, 3.43], [10.505, 10.843, 6.132], [7.433, 2.299, 9.163], [2.595, 10.581, 2.309], [3.459, 2.822, 9.744], [8.897, 0.662, 4.415], [1.937, 10.334, 5.622], [1.608, 2.734, 7.673], [2.7, 4.086, 4.214], [1.877, 0.151, 8.268], [10.1, 2.013, 7.868], [1.976, 9.175, 10.662], [6.465, 1.397, 3.626], [9.23, 6.406, 5.904], [9.255, 8.92, 10.726], [8.127, 7.863, 2.188], [0.217, 4.766, 8.395], [5.339, 1.905, 7.26], [6.782, 5.401, 1.486], [9.055, 3.733, 3.897], [7.657, 0.672, 6.772], [0.204, 10.716, 0.545], [4.28, 8.711, 9.764]], "Ta": [[1.86, 1.709, 9.264], [8.592, 10.375, 5.884], [3.505, 5.718, 4.859], [6.526, 6.945, 2.639], [5.364, 8.851, 5.365], [0.003, 3.43, 6.874], [2.596, 7.699, 9.566], [0.078, 9.081, 10.583], [9.383, 2.317, 9.539], [8.122, 7.043, 7.451], [5.563, 2.443, 9.074], [3.614, 2.717, 0.635], [8.198, 10.372, 0.079], [9.719, 8.865, 2.76], [8.066, 4.459, 5.403], [5.36, 9.936, 8.966], [0.937, 9.842, 7.268], [1.309, 0.638, 1.633], [10.7, 0.761, 4.233], [6.269, 1.524, 1.795], [0.324, 6.112, 1.802], [5.105, 5.834, 7.634], [8.247, 4.417, 2.27], [6.197, 1.263, 5.626], [0.027, 6.78, 5.374], [3.002, 10.921, 4.225]], "Ti": [[3.742, 6.297, 1.495], [10.602, 5.544, 9.719], [1.312, 3.195, 3.52]]}}, "run_times": ["melt and quench on the learned potential PET-MAD-S 1.6 (with VASP's single points, to correct its pressure), 6 runs (97 to 100 atoms): 5,176 to 9,550 s each on 4 vCPUs (AMD EPYC).", "r²SCAN+rVV10 relaxation in VASP, 6 runs (97 to 100 atoms): 669 to 3,731 s each on 16 vCPUs (AMD EPYC, Intel Xeon).", "r²SCAN response to a field in VASP, 4 runs (97 to 100 atoms): 1,489 to 2,636 s each on 16 vCPUs (AMD EPYC, Intel Xeon).", "r²SCAN+rVV10 force constants in VASP, 4 runs (97 to 100 atoms): 532 to 1,036 s each on 16 vCPUs (AMD EPYC).", "r²SCAN+rVV10 elastic constants in VASP, 6 runs (97 to 100 atoms): 1,019 to 2,087 s each on 16 vCPUs (AMD EPYC).", "HSE06 levels in VASP, 4 runs (97 to 100 atoms): 225 to 283 s each on 16 vCPUs (AMD EPYC, Intel Xeon).", "r²SCAN optical spectrum in VASP, 4 runs (97 to 100 atoms): 375 to 964 s each on 16 vCPUs (AMD EPYC, Intel Xeon)."]}